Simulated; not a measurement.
{"material": "amorphous Si₇₀Al₃₀ oxynitride with 20% N", "family": "silicate glasses and oxynitrides", "design": {"base": "Si", "second": "Al", "second_percent": 30, "third": null, "third_percent": 0, "fourth": null, "fourth_percent": 0, "nitrogen": 20}, "nominal_atomic_percent": {"Al": 11.19, "N": 12.54, "O": 50.17, "Si": 26.1}, "method": "One cell of this glass, which learned potentials quenched from the melt and DFT then relaxed. One cell's values scatter about the glass's. Springs kept the hot anions from pairing. So fast a quench leaves more disorder than a real glass has, and the composition may really crystallise or unmix. VASP then calculated the cells in r²SCAN+rVV10 at one k-point, without spin. A cell counts as relaxed if no force is over 0.15 eV/Å. A learned potential proposes how the ions follow a strain or a field, and directions in which it slides are pinned. That can leave one cell's modulus a fifth too high. The moduli are Voigt's averages, an upper bound. Neighbours are counted within 1.32 times the cation's usual distance to its three nearest anions, and their means are over the cations. The mean bond length averages each kind of bond's median. The formation energy is from the elements' crystals and molecules, whose runs had their own cutoff and k-meshes, with no correction. The electrons' responses are plain r²SCAN's. The spectrum is of independent electrons on a finer mesh, with the empty bands raised by HSE06's shift. Tauc's line is fitted where α is 30,000 to 200,000 per cm, and no gap is given where it ends well below the cells' lowest transitions. The index is at 633 nm, from ε∞ in a finite field, with that spectrum's dispersion.", "check_against_measurements": {"summary": "Against measurements on dense films and bulk glasses of oxides and oxynitrides, this method's mean error, and its root-mean-square error in a change, were: density 1% low and 5% (45 cases); Young's modulus 18% low and 21% (29 cases); index 1% high and 3% (34 cases); dielectric constant κ 3% low and 37% (76 cases); Tauc gap 13% low and 23% (31 cases, and 1 with no value). Over amorphous materials of all sorts, they were 1% high and 2% for 50 bond lengths, and 1% high and 13% for 53 coordination numbers. No formation energy or thermal conductivity was compared.", "properties": {"density": {"bar": "met", "least_change_taken_as_resolved": "12%"}, "Young's modulus": {"bar": "missed, with an error in a change of 21% (23% among films), against a bar of 11% and 64% for predicting no change", "least_change_taken_as_resolved": "26%"}, "refractive index": {"bar": "missed, with an error in a change of 4.1% among films, against a bar of 3.5% and 19% for predicting no change", "least_change_taken_as_resolved": "7%"}, "dielectric constant κ": {"bar": "missed, with an error in a change of 37% (45% among films), against a bar of 15% and 90% for predicting no change", "least_change_taken_as_resolved": "57%"}, "Tauc gap": {"bar": "missed, with an error in a change of 23%, against a bar of 9% and 39% for predicting no change", "least_change_taken_as_resolved": "26%"}, "mean bond length": {"bar": "missed, with an error in a change of 2.7% among films, against a bar of 2% and 22% for predicting no change", "least_change_taken_as_resolved": "4%"}, "mean coordination number": {"bar": "missed, with an error in a change of 13% (15% among films), against a bar of 10% and 69% for predicting no change", "least_change_taken_as_resolved": "17%"}}}, "atoms_in_the_cell": {"Al": 12, "N": 12, "O": 50, "Si": 25}, "density_g_per_cm3": 2.494, "youngs_modulus_gpa": 86.441, "mean_coordination": 4.0, "mean_bond_length_angstrom": 1.696, "formation_energy_ev_per_atom": -2.565, "static_dielectric_constant": 5.338, "refractive_index": 1.6, "tauc_gap_ev": 6.046, "bulk_modulus_gpa": 49.197, "shear_modulus_gpa": 35.803, "electronic_dielectric_constant": 2.522, "hse06_gap_between_levels_at_gamma_ev": 5.231, "failures": [], "structure_from_the_learned_potential": {"cubic_cell_side_angstrom": 11.022, "positions_angstrom": {"Al": [[1.881, 9.574, 8.011], [11.022, 10.096, 0.619], [2.35, 4.848, 2.758], [6.591, 8.57, 0.457], [5.676, 5.169, 6.896], [5.939, 7.668, 3.699], [2.158, 5.059, 0.155], [7.987, 3.943, 8.153], [1.472, 7.718, 1.583], [8.131, 5.823, 5.006], [8.096, 2.853, 0.647], [2.021, 2.046, 1.444]], "N": [[7.503, 4.804, 6.362], [0.111, 8.243, 0.518], [4.919, 7.86, 0.125], [0.38, 4.734, 10.856], [3.166, 1.906, 5.268], [2.532, 0.938, 2.761], [6.647, 9.116, 4.682], [4.586, 6.451, 6.262], [5.763, 9.003, 2.243], [7.927, 2.337, 7.12], [3.189, 4.779, 4.364], [8.807, 0.356, 9.055]], "O": [[6.121, 4.314, 8.394], [4.599, 10.796, 4.065], [7.431, 3.325, 10.106], [3.259, 5.76, 10.099], [1.887, 9.594, 4.086], [0.271, 10.62, 2.248], [9.778, 5.912, 4.545], [9.684, 11.018, 6.6], [2.747, 1.349, 10.98], [4.106, 0.716, 9.158], [8.577, 8.677, 6.681], [6.797, 2.703, 1.707], [0.641, 7.415, 3.269], [7.319, 2.709, 4.351], [9.436, 6.954, 2.09], [2.772, 8.793, 1.74], [4.905, 2.259, 3.354], [4.259, 10.405, 0.525], [0.157, 9.137, 7.844], [5.138, 6.785, 8.687], [2.26, 6.154, 1.573], [4.763, 3.012, 10.317], [1.047, 2.401, 6.835], [3.221, 8.484, 7.639], [5.909, 8.643, 7.222], [5.755, 5.371, 10.786], [6.807, 10.15, 10.694], [6.897, 0.458, 3.078], [10.801, 8.734, 5.356], [5.335, 3.583, 5.899], [10.358, 2.702, 9.407], [0.179, 0.365, 10.479], [8.84, 1.261, 0.241], [0.716, 4.633, 8.174], [2.129, 7.208, 5.308], [0.267, 4.919, 2.614], [2.441, 2.972, 9.063], [7.104, 10.86, 6.821], [2.641, 3.736, 1.401], [2.255, 9.889, 9.734], [3.063, 4.093, 6.884], [9.244, 4.915, 8.866], [0.749, 0.763, 4.741], [8.038, 7.635, 0.158], [2.047, 10.975, 6.96], [0.344, 2.5, 1.464], [4.251, 7.204, 3.711], [9.214, 9.8, 0.51], [9.2, 3.989, 1.266], [6.993, 6.345, 3.905]], "Si": [[4.682, 6.505, 10.228], [6.496, 2.036, 3.098], [10.087, 9.403, 6.692], [9.482, 7.973, 0.768], [1.294, 10.983, 3.415], [10.655, 4.355, 9.368], [1.147, 8.296, 4.644], [3.343, 10.845, 10.332], [4.279, 8.931, 1.265], [3.666, 3.522, 5.465], [3.549, 6.427, 4.927], [4.593, 7.716, 7.438], [10.781, 3.976, 1.247], [7.085, 3.169, 5.87], [8.224, 10.791, 10.58], [6.023, 10.181, 3.537], [3.797, 1.163, 3.842], [3.582, 2.123, 9.755], [5.967, 4.014, 9.992], [10.014, 1.25, 9.926], [1.784, 3.545, 7.691], [10.429, 6.281, 3.154], [8.38, 0.672, 7.376], [1.724, 1.167, 5.992], [7.063, 9.305, 6.312]]}}, "structure_relaxed_by_dft": {"cubic_cell_side_angstrom": 10.99, "positions_angstrom": {"Al": [[1.854, 9.523, 8.013], [0.022, 10.058, 0.588], [2.344, 4.837, 2.74], [6.582, 8.538, 0.435], [5.653, 5.183, 6.929], [5.92, 7.621, 3.659], [2.158, 5.049, 0.139], [7.96, 3.938, 8.144], [1.475, 7.702, 1.571], [8.088, 5.792, 4.977], [8.083, 2.844, 0.659], [2.011, 2.036, 1.447]], "N": [[7.468, 4.811, 6.364], [0.121, 8.207, 0.487], [4.903, 7.845, 0.096], [0.373, 4.74, 10.833], [3.159, 1.879, 5.284], [2.533, 0.934, 2.761], [6.645, 9.06, 4.658], [4.58, 6.448, 6.222], [5.759, 8.974, 2.221], [7.906, 2.344, 7.101], [3.183, 4.752, 4.342], [8.775, 0.369, 9.022]], "O": [[6.083, 4.265, 8.387], [4.594, 10.747, 4.067], [7.43, 3.304, 10.082], [3.257, 5.742, 10.041], [1.887, 9.568, 4.086], [0.283, 10.576, 2.223], [9.742, 5.899, 4.536], [9.663, 10.982, 6.579], [2.724, 1.338, 10.947], [4.07, 0.719, 9.109], [8.538, 8.65, 6.69], [6.766, 2.689, 1.695], [0.635, 7.405, 3.252], [7.303, 2.741, 4.337], [9.413, 6.932, 2.067], [2.764, 8.791, 1.723], [4.892, 2.257, 3.376], [4.269, 10.394, 0.515], [0.136, 9.085, 7.851], [5.158, 6.724, 8.628], [2.269, 6.146, 1.557], [4.762, 2.979, 10.326], [1.036, 2.393, 6.844], [3.199, 8.441, 7.645], [5.877, 8.646, 7.213], [5.751, 5.353, 10.774], [6.785, 10.126, 10.662], [6.883, 0.462, 3.093], [10.763, 8.705, 5.349], [5.316, 3.573, 5.904], [10.332, 2.717, 9.377], [0.189, 0.369, 10.426], [8.823, 1.257, 0.248], [0.709, 4.655, 8.149], [2.119, 7.174, 5.288], [0.288, 4.907, 2.614], [2.436, 3.008, 9.066], [7.084, 10.846, 6.76], [2.63, 3.722, 1.38], [2.244, 9.831, 9.736], [3.052, 4.089, 6.866], [9.199, 4.931, 8.856], [0.739, 0.765, 4.729], [8.022, 7.605, 0.115], [2.001, 10.92, 6.961], [0.335, 2.482, 1.467], [4.227, 7.171, 3.664], [9.198, 9.767, 0.494], [9.172, 3.987, 1.288], [6.967, 6.289, 3.844]], "Si": [[4.685, 6.478, 10.182], [6.481, 2.041, 3.101], [10.047, 9.366, 6.688], [9.465, 7.943, 0.738], [1.289, 10.95, 3.404], [10.617, 4.376, 9.344], [1.141, 8.27, 4.634], [3.331, 10.814, 10.299], [4.273, 8.914, 1.248], [3.66, 3.504, 5.452], [3.54, 6.398, 4.896], [4.576, 7.695, 7.405], [10.753, 3.964, 1.249], [7.05, 3.181, 5.864], [8.206, 10.762, 10.544], [6.019, 10.139, 3.529], [3.792, 1.148, 3.851], [3.568, 2.127, 9.734], [5.961, 3.985, 9.987], [9.989, 1.26, 9.885], [1.772, 3.557, 7.679], [10.398, 6.262, 3.142], [8.355, 0.684, 7.341], [1.705, 1.157, 5.995], [7.037, 9.281, 6.29]]}}, "run_times": ["melt and quench on the learned potential PET-MAD-S 1.6 (with VASP's single points, to correct its pressure), 6 runs (99 to 102 atoms): 4,053 to 7,033 s each on 4 vCPUs (AMD EPYC).", "r²SCAN+rVV10 relaxation in VASP, 6 runs (99 to 102 atoms): 132 to 556 s each on 16 vCPUs (AMD EPYC, Intel Xeon).", "r²SCAN response to a field in VASP, 4 runs (99 to 102 atoms): 848 to 1,793 s each on 16 vCPUs (AMD EPYC, Intel Xeon).", "r²SCAN response to a field in VASP (again, by damped steps, as the Born charges had missed their sum rule), 2 runs (102 atoms): 1,173 to 4,031 s each on 16 vCPUs (AMD EPYC).", "r²SCAN+rVV10 force constants in VASP, 4 runs (99 to 102 atoms): 459 to 574 s each on 16 vCPUs (AMD EPYC, Intel Xeon).", "r²SCAN+rVV10 elastic constants in VASP, 6 runs (99 to 102 atoms): 558 to 1,113 s each on 16 vCPUs (AMD EPYC, Intel Xeon).", "HSE06 levels in VASP, 4 runs (99 to 102 atoms): 126 to 255 s each on 16 vCPUs (AMD EPYC).", "r²SCAN optical spectrum in VASP, 4 runs (99 to 102 atoms): 358 to 476 s each on 16 vCPUs (AMD EPYC, Intel Xeon)."]}